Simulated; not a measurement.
{"formula": "Ba2AgO2Br", "space_group": "R-3m", "property": "band gap", "method": {"name": "HSE06, without phonons or spin–orbit coupling, but for the values that name the coupling", "program": "dft", "known_error": "In our tests on 80 compounds of Cu or Ag, HSE06 missed the measured gap by 0.35 eV on average, and was usually too narrow."}, "notes": ["HSE06's band edges were sought on its k-mesh, at points where the ground state's bands lie at or near their edges, and where its own levels pointed to a narrower gap. So a place that symmetry doesn't fix is usually taken from those bands, and is only rough.", "Coordinates of k are in the reciprocal axes of the conventional cell."], "values": {"band_gap_eV": 3.97, "gap_type": "indirect, but nearly direct", "valence_top_at": "near k = (0.29, 0.27, 1.44)", "conduction_bottom_at": "zone-boundary point k = (0.5, 0, 0.5)", "least_direct_gap_eV": 4.0, "least_direct_gap_at": "zone-boundary point k = (0.5, 0, 0.5)", "band_gap_with_spin_orbit_eV": 3.95}, "structure": {"cell": {"a": 4.253, "c": 30.577}, "sites": [["Ag", "3a", 0, 0, 0], ["Ba", "6c", 0, 0, 0.2447], ["O", "6c", 0, 0, 0.066], ["Br", "3b", 0, 0, 0.5]], "relaxed_in": "r²SCAN+rVV10", "starting_structure": "a calculated one, made by putting other elements into a structure from the Materials Project or the Crystallography Open Database and relaxing it with the learned potential PET-OMat"}, "ground_state": {"method": "r²SCAN+rVV10", "program": "dft", "energy_above_hull_meV_per_atom": 27, "band_gap_eV": 2.97, "magnetic_order": "none"}, "notes_on_the_results": {"notes": ["The gap with spin–orbit coupling is HSE06's, less the 0.02 eV that the coupling takes from the gap in r²SCAN on this structure."]}, "run_times": {"this_property": ["HSE06 single point with band energies (6 atoms, 64 k-points, bands at 3 k-points): 7 s on 16 vCPUs (Intel Xeon 6975P-C).", "r²SCAN single point, 2 runs (6 atoms): 3 s (64 k-points) and 5 s (338 k-points) on 4 vCPUs (AMD EPYC).", "r²SCAN single point with band energies, 3 runs (6 atoms, 64 k-points): from 3 s (bands at 15 k-points) to 4 s (bands at 33 k-points) on 4 vCPUs (AMD EPYC), summing to 11 s.", "r²SCAN+SOC single point with band energies (6 atoms, 64 k-points, with a search for the band edges over many further k-points): 7 s on 16 vCPUs (AMD EPYC).", "Together these used 5.0 vCPU-minutes.", "Of these, the runs added for a study of the band edges with spin–orbit coupling (methods run: r²SCAN, r²SCAN+SOC) used 3.1 vCPU-minutes.", "A calculation may also rest on runs that weren't added for it."]}}